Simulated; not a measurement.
{"formula": "Y2ZrS5", "space_group": "Cmcm", "property": "electric field gradients and quadrupole couplings", "method": {"name": "r²SCAN+rVV10", "program": "dft", "known_error": "In our tests on 74 crystals, 83 quadrupole couplings of various elements lay typically 10% from the measured ones, and within 25% four times in five, though small ones can be far off."}, "notes": ["The gradients are for atoms at rest. Vzz is the tensor's principal value of largest size. A coupling is the size of eQVzz/h, for the isotope's tabulated quadrupole moment Q (Stone, IAEA, INDC(NDS)-0833, 2021). A site's number counts its element's sites in the structure's order.", "The remaining notes are on the crystal's structure and ground state.", "The gap in r²SCAN+rVV10 is typically 20 to 30% too narrow, by our tests."], "caution": "The crystal's structure or ground state is in some doubt; see the notes after the results.", "structure": {"cell": {"a": 5.204, "b": 12.984, "c": 12.7}, "sites": [["Y", "8f", 0, 0.1458, 0.0612], ["Zr", "4c", 0, 0.8064, 0.25], ["S", "4c", 0, 0.262, 0.25], ["S", "8f", 0, 0.0493, 0.6235], ["S", "8f", 0, 0.3115, 0.5814]], "relaxed_in": "r²SCAN+rVV10", "starting_structure": "a calculated one from the Alexandria database"}, "values": {"sites": {"Y": {"Vzz_1e21_V_per_m2": 1.76, "asymmetry": 0.38}, "Zr": {"Vzz_1e21_V_per_m2": 7.81, "asymmetry": 0.35, "isotope": "91Zr", "quadrupole_coupling_size_MHz": 33.3, "highest_NQR_line_MHz": 9.75}, "S1": {"Vzz_1e21_V_per_m2": 3.87, "asymmetry": 0.16, "Vzz_axis": "along a", "isotope": "33S", "quadrupole_coupling_size_MHz": 6.5, "highest_NQR_line_MHz": 3.26}, "S2": {"Vzz_1e21_V_per_m2": -2.89, "asymmetry": 0.37, "Vzz_axis": "at 87° to its shortest bond (to Zr)", "isotope": "33S", "quadrupole_coupling_size_MHz": 4.85, "highest_NQR_line_MHz": 2.48}, "S3": {"Vzz_1e21_V_per_m2": -0.84, "asymmetry": 0.68, "Vzz_axis": "along a", "isotope": "33S", "quadrupole_coupling_size_MHz": 1.41, "highest_NQR_line_MHz": 0.756}}}, "ground_state": {"method": "r²SCAN+rVV10", "program": "dft", "energy_above_hull_meV_per_atom": 120, "magnetic_order": "none"}, "notes_on_the_results": {"notes": ["By Löwdin's projections, S1's p orbital along the axis of Vzz holds 1.54 electrons, and the two across it 1.65 each on average; S2's p orbital along the axis of Vzz holds 1.62 electrons, and the two across it 1.57 each on average; S3's p orbital along the axis of Vzz holds 1.60 electrons, and the two across it 1.61 each on average. These counts move charge from anions to cations, so they compare only between sites with like neighbours, and to about 0.03 electron. In our tests an imbalance of under 0.2 electron followed the gradient poorly.", "The remaining notes are on the crystal's structure and ground state.", "The crystal lies 120 meV per atom above another structure of this formula, one from the Materials Project in space group Pnma."]}, "run_times": {"this_property": ["r²SCAN+rVV10 single point with electric field gradients (16 atoms, 80 k-points): 20 s on 4 vCPUs (AMD EPYC).", "r²SCAN+rVV10 single point (16 atoms, 80 k-points): 31 s on 4 vCPUs (AMD EPYC).", "Together these used 3.4 vCPU-minutes."]}}